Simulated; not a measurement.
{"formula": "Li2MnS3", "space_group": "C2/m", "property": "magnetic ordering temperature, exchange couplings and magnons", "method": {"name": "r²SCAN fit to collinear orders' energies, with a classical Monte Carlo", "program": "The DFT code and UppASD 6.0.2", "known_error": "On insulators in our tests, it came within a quarter of the measured ordering temperature for 8 of 17, and was mostly too high."}, "notes": ["These values belong to the calculated collinear order, which may well not be the real one, and another order would have others.", "The couplings are from the energies of collinear orders, with the relaxed crystal held. 19 runs were made, in cells of up to 24 atoms. The k-meshes have 48 to 96 points.", "The Curie–Weiss temperature is much rougher than an ordering temperature, and can have the wrong sign where couplings compete.", "With the same couplings, quantum spins S would have mean-field and Curie–Weiss temperatures (S + 1)/S times as large as these classical ones.", "For Cr, Mn, Fe and Ni, r²SCAN's couplings are about 1.2 to 2.2 times too strong (judging by Alaei et al., arXiv:2504.15764). Classical spins order too low, which partly hides that in the temperature.", "The remaining notes are on the crystal's structure and ground state.", "r²SCAN can choose the wrong magnetic order, or give one to a crystal that really has none."], "caution": "Some of these results are doubtful; see the notes after them.", "values": {"neel_temperature_K": null}, "structure": {"cell": {"a": 6.092, "b": 10.538, "c": 6.27, "beta": 109.09}, "sites": [["Li", "2a", 0, 0, 0], ["Li", "2d", 0, 0.5, 0.5], ["Li", "4g", 0, 0.3377, 0], ["Mn", "4h", 0, 0.1672, 0.5], ["S", "4i", 0.2129, 0, 0.7271], ["S", "8j", 0.2435, 0.1819, 0.277]], "relaxed_in": "r²SCAN", "starting_structure": "a calculated one, made by putting other elements into a structure from the Materials Project or the Crystallography Open Database and relaxing it with the learned potential PET-OMat"}, "ground_state": {"method": "r²SCAN", "program": "dft", "energy_above_hull_meV_per_atom": 7, "magnetic_order": "antiferromagnetic"}, "notes_on_the_results": {"notes": ["The fit is too poor for any of the figures below to be given as a value. Such a misfit comes from couplings of more than two spins, from orbitals that are filled differently in different orders, or from longer couplings than could be fitted.", "They are fitted to E = −Σ J e·e over pairs of unit vectors, so a positive J favours parallel spins. There are 7 couplings, out to 7.0 Å, which take in those of longer bonds. Of the couplings, 3 are too small to tell from none, and taken as none. The fit misses the energies by 0.83 meV per spin, where those energies span 10 meV per spin. The spins are Mn 3.0 μB, by the orders' net moments.", "The chief couplings in meV, each with the first atom's number of such neighbours and how their spins lie: Mn–Mn −1.17 (1 at 3.52 Å, opposed), +1.44 (4 at 6.09 Å, parallel), +1.31 (2 at 6.09 Å, parallel), −2.35 (1 at 7.01 Å, opposed).", "All of one atom's couplings add up to: Mn +11.9 meV. In such a sum each counts as positive where it favours this order. In the model, parallel spins lie 3.5 meV per spin above this order, with the structure held.", "In the model this order is stable against every small turn, so no spiral, canting or other order lies lower.", "In a classical Monte Carlo (UppASD) it orders at 28 K, against 46 K in mean field. In one direction its order has next to no stiffness, since its layers or chains are hardly coupled or since couplings cancel, and a lone layer or chain of such spins never quite orders. So the Monte Carlo's figure is only an estimate: the temperature at which the order spreads across the finite sample that was simulated, or across one of its layers. Whether and where the real crystal orders would depend on its anisotropy and on quantum fluctuations, which are left out. The Curie–Weiss temperature is +19 K for these classical spins.", "Magnons, by UppASD's linear spin-wave theory without anisotropy: their band is 10 meV wide, and long waves travel at 3.0 km/s in the fastest direction. The long waves' speed in the slowest direction couldn't be settled.", "The remaining notes are on the crystal's structure and ground state.", "Without a U, the gap in r²SCAN of a compound with moments on an open d shell can be several times too narrow."]}, "run_times": {"this_property": ["r²SCAN single point, 2 runs (12 atoms, 96 k-points, spin-polarised): 27 to 58 s each on 4 vCPUs (Intel Xeon).", "r²SCAN single point, 17 runs (24 atoms, spin-polarised): from 9 s (54 k-points) to 40 s (60 k-points) on 16 vCPUs (Intel Xeon), summing to 5.2 min.", "UppASD, classical Heisenberg Monte Carlo temperature scan with the model's ground state and spin waves (2 spins and 8 couplings per cell, supercells of some thousands of spins): 27 s on 16 vCPUs (AMD EPYC).", "Together these used 96 vCPU-minutes."]}}